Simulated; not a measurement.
{"formula": "Ca5Ga2As6", "space_group": "Pbam", "property": "point defect", "of": {"defect": "S on As's site", "site": ["As", "4h", 0.1561, 0.0976, 0.5]}, "method": {"name": "HSE06 supercell at one k-point, with the atoms held where r²SCAN left them after a search in PBEsol, and corrected for its size", "program": "VASP 6.6.1, with our DFT code for the band gap and the permittivities, and pydefect 0.10.1 for the correction"}, "notes": ["Charges from +1 to −1 were calculated, in a supercell of 78 atoms whose images lie 11.4 Å apart. There, at one mean-value k-point, away from Γ, VASP relaxed 13 defect structures with PBEsol, and then, with r²SCAN, the best at each charge that the defect held. A relaxation stops, often at its first step in the second functional, once it is predicted to gain under 4 meV more in the first or 8 meV in the second, and that gain is counted. One that runs out of steps may have up to 50 meV left. The size correction (after Kumagai and Oba) uses a static permittivity of 15.6 to 19.2 by axis, from our DFT code's perturbation theory with r²SCAN. That functional gives this crystal a direct gap of only 0.39 eV, so the permittivity is a rough one, from a coarse k-mesh that avoids the points of high symmetry. Of three sites it is on the one that is lowest at a charge of +1, by 0.41 and 0.76 eV in PBEsol. Its other charges were started only there, and on another site its levels may differ.", "Only the nearest neighbours are listed, so longer bonds may be left out."], "caution": "Some of these results are doubtful; see the notes after them.", "structure": {"cell": {"a": 11.38, "b": 13.171, "c": 4.144}, "sites": [["Ca", "2a", 0, 0, 0], ["Ca", "4g", 0.0888, 0.2518, 0], ["Ca", "4g", 0.175, 0.5145, 0], ["Ga", "4h", 0.1723, 0.7121, 0.5], ["As", "4g", 0.1613, 0.8185, 0], ["As", "4h", 0.019, 0.407, 0.5], ["As", "4h", 0.1561, 0.0976, 0.5]], "relaxed_in": "r²SCAN", "starting_structure": "a measured one from the Crystallography Open Database"}, "values": {"host_band_gap_eV": 0.7, "stable_charges": [1, -1], "further_charges_may_be_stable": true, "transition_levels": [{"charges": "+1/-1", "above_valence_band_eV": 0.6, "below_conduction_band_eV": 0.1}]}, "ground_state": {"method": "r²SCAN", "program": "our DFT code", "energy_above_hull_meV_per_atom": 0, "magnetic_order": "none"}, "notes_on_the_results": {"notes": ["VASP then ran HSE06 on four of the defect's structures and on the perfect cell, with the atoms held. Those are the states that were stable in r²SCAN or might become so, and the hybrid hasn't tested any other charge. The valence-band top is the perfect cell's highest level, moved by r²SCAN's step from its k-point to the true top, and the gap of 0.7 eV is HSE06's by our DFT code.", "As the Fermi level rises through the gap, the defect's charge goes from +1 to −1. (+1/−1) lies 0.60 eV above the valence-band top and 0.10 eV below the conduction-band bottom. It takes more than one electron at once, but there the charge 0 lies 0.08 eV higher, so near that a negative U isn't shown.", "Counting from the valence-band top, the study from r²SCAN's energies, in the same gap, has (+1/−1) at 0.52 eV.", "At a charge of +1, it has 1 Ga at 2.48 Å and 2 Ca at 2.98 Å, where As had 1 Ga at 2.47 Å and 2 Ca at 3.00 Å. At a charge of −1, it has 6 Ca at 2.90 to 3.02 Å and 1 Ga at 3.38 Å, where As had 1 Ga at 2.47 Å and 6 Ca at 3.00 to 3.03 Å, and one Ga atom has moved 0.8 Å away from the defect's site.", "The level (+1/−1) lies so near the conduction-band bottom that the charge −1 may not be stable.", "The remaining notes are on the crystal's structure and ground state.", "In r²SCAN, a gap as narrow as this crystal's is often half the real one, or less."], "on_the_method": {"known_error": "Twenty donors' levels were 0.13 eV from measured ones on average, but the eight deeper than 0.1 eV were 0.3 off and the worst 1.2."}}, "run_times": {"this_property": ["Our DFT code, r²SCAN single point (26 atoms, 20 k-points): 24 s on 4 vCPUs (AMD EPYC).", "Our DFT code, HSE06 single point with band energies (26 atoms, 24 k-points, bands at 2 k-points): 5.7 min on 32 vCPUs (AMD EPYC).", "Our DFT code, r²SCAN single point with band energies (26 atoms, 32 k-points, bands at 4 k-points): 29 s on 4 vCPUs (AMD EPYC).", "Our DFT code, r²SCAN DFPT permittivity and Born charges with their ground state (26 atoms, 12 k-points): 6.8 min on 16 vCPUs (AMD EPYC).", "Our DFT code, r²SCAN DFPT Γ-point phonons with their ground state (26 atoms, 12 k-points): 34 min on 16 vCPUs (AMD EPYC).", "pydefect, finite-size charge corrections, 20 runs: 2 to 3 s each on 4 vCPUs (AMD EPYC), summing to 49 s.", "Its runs, timed or not, include those on the perfect crystal, and the semilocal search for the defect's structures."]}}